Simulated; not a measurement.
{"formula": "SrLaVO4", "space_group": "I4mm", "property": "shifts of the vibrations at Γ with pressure", "method": {"name": "harmonic modes at Γ, from force constants by displacements in r²SCAN+U, in cells with 2% less and more volume, with the shape and atoms relaxed, in the same magnetic order", "program": "The DFT code, with our own scripts for the modes and their slopes", "known_error": "We haven't tested a magnet's slopes against measurement, but in 14 insulators without moments, half of 62 measured slopes, all under 10 cm⁻¹ per GPa, were met within 0.4."}, "notes": ["A Grüneisen parameter is −d ln ν/d ln V, and a slope is that times the frequency over the bulk modulus, both at zero pressure and 0 K.", "In our tests, two codes' Grüneisen parameters differed by up to 0.15 for lines above 170 cm⁻¹, and mostly by up to 0.4 for those from 90 to 150, and none under 90 was compared. For a line near 90 cm⁻¹ that pressure softens fast, they were −5.9 and −4.4.", "Polar modes are taken at their transverse frequencies.", "The magnetic order lowers the symmetry, and so splits some lines. Their means are given.", "Wavevectors q are in the reciprocal axes of the conventional cell.", "The remaining notes are on the crystal's structure and ground state.", "In our tests on oxides, the gap in r²SCAN with a U missed measured ones by 0.5 eV on average, and was about as often too wide as too narrow.", "r²SCAN+U can choose the wrong magnetic order, or give one to a crystal that really has none."], "caution": "Some of these results are doubtful; see the notes after them.", "values": {"highest_mode_slope_cm-1_per_GPa": 8.9, "highest_mode_gruneisen_parameter": 2.16, "least_gruneisen_parameter_of_modes_from_50_cm-1": 0.88, "modes": [{"frequency_cm-1": 87, "symmetry": "E", "allowed_in": "Raman and infrared", "gruneisen_parameter": 5.7, "slope_cm-1_per_GPa": 3.2, "kinetic_energy_and_motion": "La 53%, Sr 32%"}, {"frequency_cm-1": 140, "symmetry": "E", "allowed_in": "Raman and infrared", "gruneisen_parameter": 3.5, "slope_cm-1_per_GPa": 3.1, "kinetic_energy_and_motion": "O 42%, Sr 41%, V 16%"}, {"frequency_cm-1": 211, "symmetry": "A1", "allowed_in": "Raman and infrared", "gruneisen_parameter": 2.52, "slope_cm-1_per_GPa": 3.5, "kinetic_energy_and_motion": "Sr 48%, V 30%, O 22%"}, {"frequency_cm-1": 228, "symmetry": "A1", "allowed_in": "Raman and infrared", "gruneisen_parameter": 1.42, "slope_cm-1_per_GPa": 2.1, "kinetic_energy_and_motion": "La 57%, Sr 26%"}, {"frequency_cm-1": 234, "symmetry": "E", "allowed_in": "Raman and infrared", "gruneisen_parameter": 1.1, "slope_cm-1_per_GPa": 1.7, "kinetic_energy_and_motion": "O 99%"}, {"frequency_cm-1": 235, "symmetry": "E", "allowed_in": "Raman and infrared", "gruneisen_parameter": 1.39, "slope_cm-1_per_GPa": 2.1, "kinetic_energy_and_motion": "O 84%"}, {"frequency_cm-1": 307, "symmetry": "B1", "allowed_in": "Raman", "gruneisen_parameter": 1.09, "slope_cm-1_per_GPa": 2.2, "kinetic_energy_and_motion": "O 100%"}, {"frequency_cm-1": 323, "symmetry": "E", "allowed_in": "Raman and infrared", "gruneisen_parameter": 0.88, "slope_cm-1_per_GPa": 1.9, "kinetic_energy_and_motion": "O 55%, V 45%"}, {"frequency_cm-1": 349, "symmetry": "A1", "allowed_in": "Raman and infrared", "gruneisen_parameter": 2.29, "slope_cm-1_per_GPa": 5.2, "kinetic_energy_and_motion": "O 57%, V 42%; stretches V–O"}, {"frequency_cm-1": 480, "symmetry": "A1", "allowed_in": "Raman and infrared", "gruneisen_parameter": 1.11, "slope_cm-1_per_GPa": 3.5, "kinetic_energy_and_motion": "O 98%"}, {"frequency_cm-1": 491, "symmetry": "A1", "allowed_in": "Raman and infrared", "gruneisen_parameter": 1.36, "slope_cm-1_per_GPa": 4.3, "kinetic_energy_and_motion": "O 97%; stretches V–O"}, {"frequency_cm-1": 632, "symmetry": "E", "allowed_in": "Raman and infrared", "gruneisen_parameter": 2.16, "slope_cm-1_per_GPa": 8.9, "kinetic_energy_and_motion": "O 90%; stretches V–O"}], "bulk_modulus_GPa": 153, "percent_change_of_axes_for_1_percent_of_volume": {"a": 0.34, "c": 0.33}}, "structure": {"cell": {"a": 3.867, "c": 12.682}, "sites": [["Sr", "2a", 0, 0, 0], ["La", "2a", 0, 0, 0.2878], ["V", "2a", 0, 0, 0.6411], ["O", "2a", 0, 0, 0.47], ["O", "2a", 0, 0, 0.8088], ["O", "4b", 0, 0.5, 0.147]], "relaxed_in": "r²SCAN+U (U = 1 eV on V)", "starting_structure": "a calculated one from the Materials Project"}, "ground_state": {"method": "r²SCAN+U", "program": "dft", "energy_above_hull_meV_per_atom": 0, "magnetic_order": "antiferromagnetic"}, "notes_on_the_results": {"notes": ["Its harmonic spectrum, by frozen waves, has a mode of 67i cm⁻¹ at q = (1/2, 1/2, 0), so the crystal may distort at 0 K, and all of this is for the undistorted structure."]}, "run_times": {"this_property": ["r²SCAN+U relaxation in a fixed cell, 6 runs (14 atoms, 200 k-points, spin-polarised): from 25 s (2 steps) to 45 s (4 steps) on 16 vCPUs (AMD EPYC), summing to 3.5 min.", "r²SCAN+U finite-difference Γ-point phonons with their ground state, 3 runs (14 atoms, 200 k-points, spin-polarised): 30 to 38 min each on 16 vCPUs (Intel Xeon), summing to 1.7 h.", "Together these used 29 vCPU-hours."]}}